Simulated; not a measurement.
{"title": "Selective deposition: binding and first reactions of BuSH [butanethiol] on amorphous WO₃ with 4.1 OH per nm² (a model of tungsten's native oxide)", "notation": "A star marks what is bound to the surface.", "series": [{"series": "Selective deposition: BuSH [butanethiol] on each surface", "what_changes": "the surface"}, {"series": "Selective deposition: each inhibitor on amorphous WO₃ with 4.1 OH per nm² (a model of tungsten's native oxide)", "what_changes": "the inhibitor"}], "method": {"slab": "The slab is a free film of fixed area, which a learned potential quenched from the melt, gave three split water molecules on top, and annealed. r²SCAN+rVV10 then relaxed it, and found no lower form in three anneals of 2 ps from 700 K. Its lower part is held, and its back is bare. For this record DFT relaxed all but the 41 held atoms of the slab's 105 (W₂₄H₆O₇₅), in a periodic cell of 13.00 by 13.00 Å at 120° (1.46 nm²) that is 32.5 Å high.", "dft": "Plane-wave PAW DFT, with a cutoff of 540 eV (around which the plane waves fade out), the Γ point alone, Gaussian smearing of 0.01 eV and a dipole correction. Each gas is one molecule in a box, at the same cutoff. Structures were converged on r²SCAN+rVV10's own forces, to 0.03 eV/Å unless a doubt says otherwise, by our optimiser, in which a learned potential only chooses the next point. Each energy is then a single point with a search for lower electronic states, magnetic ones included. The values in HSE06-D3(BJ), optB88-vdW, rev-vdW-DF2 and ωB97M-V are such single points on r²SCAN+rVV10's structures, and not those methods' own minima or saddles.", "search_for_poses": "Poses of the whole molecule were proposed by the learned potential PET-MAD-S 1.6.0 and another learned potential, from 240 starts and by brief heating. DFT relaxed 7 of the lowest. The bound state is the lowest that stayed whole, of those and of the reactions' own starts, and a lower one may exist.", "search_for_reactions": "The sorts of reaction were chosen by rule, from the molecule's groups and the face's sites. Each was searched with the potential PET-MAD (PET-MAD-S 1.6, learned from r²SCAN without spin), with D3(BJ) added, from many docked starts at a few sites of each kind and from the lowest poses, by climbing from half-made bonds and by driving them. A second search with a learned potential proposed further paths. DFT followed the likeliest paths of the likeliest sorts, going by their tops and by how firmly their products are held. A product is its own path's, where one was joined, and a lower one may lie at another site. A saddle has a negative curvature in DFT, and was followed down on both sides. No barrier was searched for between the gas, the bound state and a path's own start. A lower path, or another reaction altogether, may exist.", "warnings": "The optimiser's points go through the program's interface for dynamics, which can warn of a trajectory's energy whenever the search jumps to an unrelated structure. A real change of electronic state at a given structure shows against its single point, and is then listed as a doubt.", "states": "All of these are r²SCAN+rVV10's, unless a key names another method. An atom's number is its place in the cell, and a bonded neighbour is any atom within about 1.3 times the sum of the covalent radii, which at a saddle can be a mere contact. Energies count from the surface before the step, with any arriving gas far away. An imaginary wavenumber is from DFT's curvature along a direction that the optimiser's model gave, so its size is a lower limit. A slab's gap and edges are those of the whole thin slab at its k-points, surface states and underside included, so they aren't the material's own. Where a molecule has no bound empty level, its LUMO is a state of its box. The dipole is the whole cell's, and is positive where its positive end is on top. Positions are those of the molecule and the atoms that hold it, with the vacuum along +z."}, "known_errors": ["This method's transition states missed our check against measurements: r²SCAN+rVV10 put 18 of 19, mostly of small molecules on silicon and metals, lower against the gas than experiments do, and was off by 0.38 eV on average (76% of their mean size, or 3.7 decades in a rate at 250 °C), and rev-vdW-DF2 by 0.30 eV (59%). A second check judged r²SCAN+rVV10's mean errors by pass marks that we fixed beforehand. Its measurements are mostly of small molecules, and its desorptions mostly of weakly bound ones, near 200 K. The 55 free-energy barriers to desorption from metals were 22% off, mostly too high, which passes, but is no better than guessing one value for all (rev-vdW-DF2 was 30% off, mostly too low, and misses). Without Au and Ag r²SCAN+rVV10's error is 32%, which would miss. The 31 on bare oxides and graphite were 18% off, which passes (rev-vdW-DF2 was 29% off, and misses). The 20 prefactors of desorption were 1.5 decades off, mostly too high, which only just passes, but is no better than guessing one value for all. The 16 free-energy barriers to a first reaction on metals were 26% off, mostly too low, which misses (rev-vdW-DF2 was 26% off, mostly too low, and misses). The 14 free-energy barriers to a layer's decomposition on metals were 51% off, mostly too high, which misses, and is no better than guessing one value for all (rev-vdW-DF2 was 50% off, and misses). The worst was four times too high, in a perfect layer that left its fragments no free site, and 3 more layers gave no value. The 10 chances that a precursor reacts at a collision were 4.2 decades off, too high in 8, which misses, and is no better than guessing one value for all (rev-vdW-DF2 was 4.0 decades off, too high in 8, and misses). About half of those references are our estimates from the dose that saturates a face, whereas the calculation is for its best site. The 12 chances that H₂ or CH₄ reacts at a collision with a metal were 1.6 decades off, too high in 12, which passes (rev-vdW-DF2 was 1.0 decades off, too high in 10, and passes). The 43 full layers' densities were 27% off, which misses. On metals the outcome was right for 42 of 43 molecules that react on heating, and 18 of 27 that leave whole, which misses. Another 5 of its slowest cases hadn't ended. No rate was checked for a precursor of Mo, Ru or Hf, on a native oxide, or for any precursor on a layer.", "In r²SCAN+rVV10, 39 bound states moved by 0.02 eV on average (1% of the binding), and by 0.2 eV at most. The tops of 34 fastest reactions moved by 0.11 eV (11% of the barrier): four were lower by 0.1 to 0.5 eV, and three were higher, the worst by 0.8 and 1.2 eV. Once a slower reaction's top fell by 0.5 eV, which made it the fastest. Both searches share their potentials and their rules for sites, so they can miss the same path.", "Outside the rates, energies are electronic ones, extrapolated to no smearing, with no zero-point, thermal or entropy terms and no spin–orbit coupling. They hold for this slab and coverage, and the slab's size wasn't varied for this case.", "The face is one ideal slab, without steps, defects or impurities other than any that its description names, and it carries one such molecule in each cell.", "These are calculated steps on ideal slabs, and no forecast of whether or where a film grows, even where the methods agree. A rule that we built on such steps called 22 of 50 published cases of selective deposition rightly (44%), where always saying “no selectivity” gets 25."], "doubts": ["This is one patch of 1.5 nm² of one glass, whose sites differ from each other and from other patches'. All of its W is W(VI), where a real native oxide has lower oxides and the metal beneath it, which can take or give electrons.", "Some of these results are doubtful; see the notes after them."], "binding": {"value": {"quantity": "adsorption energy, which is negative where it binds. With its sign turned it's the barrier to desorption, if none lies in the way of adsorption", "eV": {"r²SCAN+rVV10": -0.89, "HSE06-D3(BJ)": -1.01, "optB88-vdW": -1.02, "rev-vdW-DF2": -0.82, "ωB97M-V": -0.85}, "agreement": "The slab's 5 methods with dispersion agree on the sign, and span 0.20 eV, or 22% of r²SCAN+rVV10's value."}, "relaxed_poses_above_the_lowest_in_r²SCAN+rVV10_eV": "0.00, 0.02, 0.03, 0.06, 0.07, 0.07, 0.20. These are the relaxations' own energies, before any search for a lower magnetic state.", "held_by": "1 hydrogen bond between its S and the face's H", "shortest_distances_Å": {"its S to the face's H": 2.04}, "states": {"the surface alone": {"bonded_neighbours_Å": {"O97": "H98 0.96, W37 1.92", "H98": "O97 0.96"}, "bader_charges_e": {"O97": -1.15, "H98": 0.62}, "gap_eV": {"r²SCAN+rVV10": 2.83, "HSE06-D3(BJ)": 3.83}, "band_edges_from_the_vacuum_eV": {"r²SCAN+rVV10": {"highest_filled": -8.19, "lowest_empty": -5.36}, "HSE06-D3(BJ)": {"highest_filled": -8.97, "lowest_empty": -5.14}}, "dipole_e_Å": 0.36}, "the free molecule": {"bonded_neighbours_Å": {"S110": "H120 1.34, C109 1.82"}, "bader_charges_e": {"S110": 0.0}, "homo_lumo_gap_eV": {"r²SCAN+rVV10": 5.37, "HSE06-D3(BJ)": 5.76}}, "the bound molecule": {"bonded_neighbours_Å": {"O97": "H98 1.01, W37 1.89", "H98": "O97 1.01", "S110": "H120 1.35, C109 1.82"}, "bader_charges_e": {"O97": -1.17, "H98": 0.6, "S110": 0.01, "sum over the atoms from the gas": 0.12}, "gap_eV": {"r²SCAN+rVV10": 1.6, "HSE06-D3(BJ)": 2.34}, "dipole_e_Å": 0.65}}, "vibrations": {"method": "r²SCAN+rVV10, harmonic, with imaginary wavenumbers written as negative", "moving_atoms": "C4H10S", "zero_point_energy_less_the_reactants_eV": 0.04, "wavenumbers_per_cm": [3108, 3102, 3099, 3051, 3044, 3025, 3024, 3004, 2995, 2654, 1499, 1488, 1483, 1473, 1454, 1395, 1375, 1329, 1328, 1310, 1254, 1237, 1136, 1113, 1063, 1028, 953, 905, 846, 763, 737, 694, 408, 391, 336, 246, 187, 167, 125, 114, 87, 63, 59, 53, 36]}, "positions_Å": "W37 6.79 1.92 14.33; O97 7.12 1.80 16.19; H98 6.95 0.96 16.72; C106 2.36 2.87 18.32; C107 3.03 1.61 18.86; C108 4.24 1.19 18.03; C109 4.92 -0.01 18.65; S110 6.31 -0.72 17.69; H111 3.04 3.72 18.35; H112 2.06 2.72 17.28; H113 1.47 3.13 18.89; H114 2.31 0.79 18.88; H115 3.34 1.77 19.89; H116 3.92 0.95 17.00; H117 4.94 2.03 17.94; H118 4.21 -0.82 18.82; H119 5.37 0.25 19.61; H120 5.59 -1.14 16.63"}, "notes_on_the_binding": ["HSE06-D3(BJ)'s values are less sure, since the program warned of the surface alone and the bound molecule (dispersion reference change)."], "reactions": [{"sort": "condensation of its S–H with the face's O–H group", "equation": "OH* + BuSH → SBu* + H₂O", "outcome": "DFT joined no sound path from the reactants to the product. Nor did it find a saddle near the proposed top.", "doubts": ["Some of these results are doubtful; see the notes after them."], "values": [{"quantity": "barrier, from the bound molecule to the constrained top", "eV": {"HSE06-D3(BJ)": 1.52, "optB88-vdW": 1.35, "rev-vdW-DF2": 1.28, "ωB97M-V": 1.66}}, {"quantity": "energy of the constrained top, from the reactants apart", "eV": {"HSE06-D3(BJ)": 0.51, "optB88-vdW": 0.33, "rev-vdW-DF2": 0.46, "ωB97M-V": 0.81}}, {"quantity": "reaction energy with the by-product in the gas, from the reactants apart", "eV": {"r²SCAN+rVV10": -0.11, "HSE06-D3(BJ)": -0.33, "optB88-vdW": -0.24, "rev-vdW-DF2": -0.1, "ωB97M-V": -0.12}, "agreement": "The slab's 5 methods with dispersion agree on the sign, and span 0.23 eV, or 209% of r²SCAN+rVV10's value."}], "notes": ["HSE06-D3(BJ)'s values are less sure, since the program warned of the surface before the step, the surface after the step and the constrained top (dispersion reference change)."], "states": [{"state": "the constrained top", "lengths_Å": {"H120–O56": 1.0, "W73–S110": 2.92, "S110–H120": 1.99, "W73–O56": 2.18}, "bonded_neighbours_Å": {"O56": "H102 1.00, H120 1.00, W73 2.18", "W73": "O38 1.77, O8 1.81, O90 1.92, O7 1.99, O79 2.13, O56 2.18, S110 2.92", "S110": "C109 1.82, W73 2.92", "H120": "O56 1.00"}, "bader_charges_e": {"O56": -1.23, "W73": 3.05, "S110": -0.48, "H120": 0.6}, "gap_eV": {"r²SCAN+rVV10": 1.41, "HSE06-D3(BJ)": 2.09}, "dipole_e_Å": 0.6}, {"state": "the surface after the step", "is": "a minimum", "lengths_Å": {"W37–S110": 2.41, "H120–O100": 1.0, "S110–H120": 2.09}, "bonded_neighbours_Å": {"W37": "O31 1.74, O24 1.78, O91 1.89, O38 2.04, O27 2.26, S110 2.41", "O100": "H120 1.00, W45 1.84", "S110": "C109 1.84, W37 2.41", "H120": "O100 1.00"}, "bader_charges_e": {"W37": 2.95, "O100": -1.1, "H120": 0.61}, "gap_eV": {"r²SCAN+rVV10": 1.53, "HSE06-D3(BJ)": 2.27}, "band_edges_from_the_vacuum_eV": {"r²SCAN+rVV10": {"highest_filled": -6.73, "lowest_empty": -5.19}, "HSE06-D3(BJ)": {"highest_filled": -7.25, "lowest_empty": -4.98}}, "dipole_e_Å": 0.5}], "positions_Å": {"the constrained top": "O7 12.23 3.99 14.72; O8 9.57 5.42 14.52; W37 6.84 1.91 14.33; O38 8.73 2.88 14.48; O56 9.98 3.05 16.77; W73 10.26 3.76 14.72; O79 11.03 1.77 14.71; O90 10.62 3.77 12.84; O97 7.05 1.84 16.24; H98 7.48 1.09 16.67; O100 7.14 4.60 16.59; H101 7.23 3.62 16.62; H102 10.37 2.17 17.01; C106 7.45 6.45 20.36; C107 8.19 6.98 19.14; C108 9.32 6.06 18.70; C109 10.01 6.58 17.46; S110 11.32 5.49 16.82; H111 7.01 5.47 20.15; H112 8.12 6.34 21.21; H113 6.64 7.12 20.66; H114 8.60 7.98 19.35; H115 7.49 7.10 18.31; H116 10.05 5.95 19.51; H117 8.91 5.06 18.50; H118 10.47 7.55 17.64; H119 9.29 6.71 16.65; H120 10.48 3.74 17.29"}, "notes_on_the_results": {"doubts": ["Its top is no saddle, but a structure on the way that stands in for one, so it's rough."]}}, {"sort": "scission of its S–H bond", "equation": "BuSH → SBu* + H*, by S–H scission", "reacting_bonds": {"where_the_path's_search_began": "with the molecule's H brought to an O atom bonded to two W, and its S to a W atom bonded to four O, across the bond between those", "bonds_to_form": ["H120–O18", "S110–W29"], "bonds_to_break": ["S110–H120"], "bonds_free_to_break_or_stay": ["O18–W29"]}, "outcome": "One saddle was found on the path.", "values": [{"quantity": "barrier, from the bound molecule to the highest saddle", "eV": {"r²SCAN+rVV10": 1.17, "HSE06-D3(BJ)": 1.31, "optB88-vdW": 1.23, "rev-vdW-DF2": 1.17, "ωB97M-V": 1.37}, "agreement": "The slab's 5 methods with dispersion span 0.20 eV, or 17% of r²SCAN+rVV10's value."}, {"quantity": "energy of the highest saddle, from the reactants apart", "eV": {"r²SCAN+rVV10": 0.28, "HSE06-D3(BJ)": 0.3, "optB88-vdW": 0.21, "rev-vdW-DF2": 0.34, "ωB97M-V": 0.52}, "agreement": "The slab's 5 methods with dispersion agree on the sign, and span 0.31 eV, or 111% of r²SCAN+rVV10's value."}, {"quantity": "reaction energy with all the products on the surface, from the reactants apart", "eV": {"r²SCAN+rVV10": -0.39, "optB88-vdW": -0.49, "rev-vdW-DF2": -0.31, "ωB97M-V": -0.31}}], "notes": ["HSE06-D3(BJ)'s values are less sure, since the program warned of the surface before the step, the path's start, the saddle and the path's end (dispersion reference change)."], "states": [{"state": "the saddle", "is": "a saddle", "energy_eV": 0.28, "lengths_Å": {"H120–O18": 1.26, "S110–W29": 2.56, "S110–H120": 1.57, "O18–W29": 2.11}, "angles_deg": {"S110–H120–O18": 138, "W29–O18–H120": 87, "H120–S110–W29": 66, "O18–W29–S110": 68}, "imaginary_wavenumber_per_cm": 911, "bonded_neighbours_Å": {"O18": "H120 1.26, W17 1.95, W29 2.11", "W29": "O74 1.70, O63 1.76, O26 1.85, O18 2.11, S110 2.56", "S110": "H120 1.57, C109 1.83, W29 2.56", "H120": "O18 1.26, S110 1.57"}, "bader_charges_e": {"O18": -1.18, "W29": 2.86, "S110": -0.34, "H120": 0.43, "sum over the atoms from the gas": 0.22}, "gap_eV": {"r²SCAN+rVV10": 2.29, "HSE06-D3(BJ)": 3.1}, "dipole_e_Å": 0.96}, {"state": "the path's end", "is": "a minimum", "energy_eV": -0.39, "lengths_Å": {"H120–O18": 0.97, "S110–W29": 2.32, "S110–H120": 3.19, "O18–W29": 2.3}, "bonded_neighbours_Å": {"O18": "H120 0.97, W17 2.08, W29 2.30", "W29": "O74 1.71, O63 1.82, O26 1.83, O18 2.30, S110 2.32", "S110": "C109 1.83, W29 2.32", "H120": "O18 0.97"}, "bader_charges_e": {"O18": -1.24, "W29": 2.79, "S110": -0.36, "H120": 0.62, "sum over the atoms from the gas": 0.38}, "gap_eV": {"r²SCAN+rVV10": 1.94, "HSE06-D3(BJ)": 2.69}, "dipole_e_Å": 0.81}]}], "rates": {"about": "Rates are by transition-state theory, from each named method's energies on r²SCAN+rVV10's structures, with a value for each temperature. The spread is the range of the methods' logarithms. rev-vdW-DF2 and optB88-vdW are close kin, so their agreement shows little. Gases are ideal, with their translation, rigid rotation, symmetry number and spin. Calculated vibrations are r²SCAN+rVV10's harmonic ones, of the whole molecule and of the surface's light atoms that it engages. A small imaginary one counts as real, and any under 50 cm⁻¹ is raised to that. Estimated vibrations come from a rule of ours, which turns a gas's rigid motions into soft vibrations and is fitted to calculated ones, so their prefactors are only typical ones. On 919 calculated states, most of them outside that fit, it misses the free energy's thermal part by 12% on average (about 13-fold in a rate at 280 °C), and by far more with bulky ligands, so it's shifted to match a like calculated state where there is one. Every site is taken to cover 0.2 nm², to match the calculated one, to ignore its neighbours and to trap each molecule that strikes it while it's empty. Desorption follows from that by detailed balance. “At once” marks a constant over kT/h, about 10¹³ s⁻¹, where this theory fails and no spread is given. A reaction's rate is how fast an unreacted site is converted for good, if that were its only reaction. A product can fall back until its by-product leaves, or until a further step uses it up, which is assumed to take a second. Only the time that a site spends unreacted is counted, so a rate can exceed that step's. The rate includes the wait for a molecule, so it can't exceed the collisions, and methods that all reach that limit may still differ on the barrier. Tunnelling, other conformers and a weakly bound molecule's free gliding are left out, so the spread isn't the whole error. These are single steps on an ideal face, and not rates of growth.", "celsius": [150, 250, 350, 450], "gas_pressure_Pa": 10, "log10_collisions_with_a_site_per_second": [4.4, 4.4, 4.3, 4.3], "the_whole_molecule": {"vibrations": "calculated", "entropy_of_adsorption_J_per_mol_K_at_250_C_and_1_bar": -173, "desorption": {"log10_prefactor_per_second_at_250_C": 17.2, "arrhenius_activation_energy_eV_at_250_C": {"r²SCAN+rVV10": 0.78, "rev-vdW-DF2": 0.71, "optB88-vdW": 0.91, "HSE06-D3(BJ)": 0.89, "ωB97M-V": 0.74}, "log10_rate_constant_per_second": {"r²SCAN+rVV10": [8.0, 9.8, 10.9, 11.8], "rev-vdW-DF2": [8.8, 10.4, 11.5, 12.3], "optB88-vdW": [6.4, 8.5, 9.9, 10.9], "HSE06-D3(BJ)": [6.6, 8.6, 10.0, 11.0], "ωB97M-V": [8.4, 10.1, 11.3, 12.0], "spread": [2.4, 1.9, 1.6, 1.4]}}, "log10_share_of_sites_taken_if_it_did_not_react": {"r²SCAN+rVV10": [-3.5, -5.4, -6.6, -7.5], "rev-vdW-DF2": [-4.4, -6.0, -7.2, -7.9], "optB88-vdW": [-2.0, -4.1, -5.5, -6.5], "HSE06-D3(BJ)": [-2.1, -4.2, -5.6, -6.6], "ωB97M-V": [-4.0, -5.7, -6.9, -7.7], "spread": [2.4, 1.9, 1.7, 1.4]}}, "reactions": [{"equation": "OH* + BuSH → SBu* + H₂O", "note": "A constrained structure stands in for its transition state, so its rate is rough.", "vibrations": "calculated and estimated", "over_its_transition_state_from_the_bound_molecule": {"log10_prefactor_per_second_at_250_C": 12.9, "arrhenius_activation_energy_eV_at_250_C": {"r²SCAN+rVV10": 1.39, "rev-vdW-DF2": 1.32, "optB88-vdW": 1.39, "HSE06-D3(BJ)": 1.57, "ωB97M-V": 1.71}, "log10_rate_constant_per_second": {"rev-vdW-DF2": [-2.8, 0.2, 2.2, 3.7], "optB88-vdW": [-3.7, -0.5, 1.6, 3.2], "HSE06-D3(BJ)": [-5.7, -2.2, 0.2, 2.0], "ωB97M-V": [-7.4, -3.5, -0.9, 1.0]}}, "log10_chance_that_a_colliding_molecule_reacts_before_it_leaves": {"rev-vdW-DF2": [-11.6, -10.3, -9.3], "optB88-vdW": [-10.1, -9.0, -8.2, -7.6], "HSE06-D3(BJ)": [-12.3, -10.8, -9.8, -9.0], "ωB97M-V": [-15.8, -13.7, -12.1, -11.0]}, "log10_rate_per_site_per_second_if_it_were_the_only_reaction": {"rev-vdW-DF2": [-7.2, -5.9], "optB88-vdW": [-5.7, -4.6, -3.9], "HSE06-D3(BJ)": [-7.9, -6.4, -5.4, -4.6], "ωB97M-V": [-11.4, -9.3, -7.8, -6.7]}}, {"equation": "BuSH → SBu* + H*, by S–H scission", "note": "By r²SCAN+rVV10 at 150 °C its product mostly falls back, so its rate rests on the assumed further step, and would be higher if that is quicker.", "vibrations": "calculated and estimated", "over_its_transition_state_from_the_bound_molecule": {"log10_prefactor_per_second_at_250_C": 12.9, "log10_rate_constant_per_second": {"r²SCAN+rVV10": [-0.9, 3.5, 4.8], "rev-vdW-DF2": [-0.8, 1.8], "optB88-vdW": [-1.6, 1.2, 3.0, 4.4], "HSE06-D3(BJ)": [-2.5, 2.4, 3.9], "ωB97M-V": [-0.2, 1.9, 3.5]}}, "log10_rate_per_site_per_second_if_it_were_the_only_reaction": {"r²SCAN+rVV10": [-9.7, -10.4, -10.9, -11.2], "rev-vdW-DF2": [-10.7, -11.2, -11.8], "optB88-vdW": [-8.6, -9.5, -10.1, -10.5], "HSE06-D3(BJ)": [-9.6, -10.3, -10.8, -11.1], "ωB97M-V": [-10.7, -11.2, -11.6, -11.8]}}]}, "notes_on_the_results": {"doubts": ["D3's coefficients for W switch near these structures, by a step of about 0.12 eV for each such atom, so HSE06-D3(BJ)'s values are less sure."]}, "run_times": ["placing of the adsorbate's starts, by geometry alone: 5 s on 4 vCPUs (AMD EPYC).", "relaxations with a learned potential, and not DFT, 2 runs (120 atoms): 2 to 38 s each on one shared H100.", "anneals by molecular dynamics, and relaxations with a learned potential, and not DFT, 3 runs (117 to 120 atoms): 37 to 56 s each on one shared H100.", "search for poses with the learned potential PET-MAD-S 1.6.0 and D3 (120 atoms): 1,595 s on 16 vCPUs (AMD EPYC).", "r²SCAN+rVV10 relaxation, with the learned potential PET-MAD choosing the steps, 12 runs (105 to 120 atoms): 43 to 487 s each on 16 vCPUs (AMD EPYC, Intel Xeon).", "r²SCAN+rVV10 single point, with a search for lower electronic states, 10 runs (105 to 120 atoms): 87 to 184 s each on 16 vCPUs (AMD EPYC, Intel Xeon).", "r²SCAN+rVV10 relaxation of a molecule in the DFT code, with the learned potential PET-MAD choosing the steps, 2 runs (3 to 15 atoms): 23 to 25 s each on 8 vCPUs (AMD EPYC).", "r²SCAN+rVV10 single point of a molecule in the DFT code, with a search for lower electronic states, 2 runs (3 to 15 atoms): 25 to 36 s each on 8 vCPUs (AMD EPYC).", "search for the step's paths with the learned potential PET-MAD and D3(BJ), 2 runs (120 atoms): 6,080 to 6,299 s each on 16 vCPUs (AMD EPYC).", "first guesses at the step's saddles with the learned potential PET-MAD and D3(BJ), 2 runs (120 atoms): 386 to 437 s each on 16 vCPUs (AMD EPYC, Intel Xeon).", "searches for saddles and their ends with a learned potential, and not DFT, 6 runs (120 atoms): 35 to 355 s each on one shared H100.", "turning groups about their bonds, with no energies, 2 runs: 2 to 3 s each on 4 vCPUs (AMD EPYC).", "checks of the proposed structures with the learned potential PET-MAD and D3(BJ), 2 runs (120 atoms): 266 to 434 s each on 8 vCPUs (Intel Xeon).", "r²SCAN+rVV10 search for saddles and their ends in the DFT code, with the learned potential PET-MAD choosing the steps, 2 runs (120 atoms): 3,614 to 12,047 s each on 16 vCPUs (AMD EPYC).", "rev-vdW-DF2 single point of a molecule in the DFT code, with a search for lower electronic states, 2 runs (3 to 15 atoms): 18 s each on 8 vCPUs (AMD EPYC).", "optB88-vdW single point of a molecule in the DFT code, with a search for lower electronic states, 2 runs (3 to 15 atoms): 17 to 18 s each on 8 vCPUs (AMD EPYC).", "HSE06-D3(BJ) single point of a molecule in the DFT code, with a search for lower electronic states, 2 runs (3 to 15 atoms): 17 to 21 s each on 8 vCPUs (AMD EPYC).", "ωB97M-V single point of a molecule in the DFT code, with a search for lower electronic states, 2 runs (3 to 15 atoms): 52 to 61 s each on 8 vCPUs (AMD EPYC).", "rev-vdW-DF2 single point, with a search for lower electronic states, 4 runs (105 to 120 atoms): 56 to 78 s each on 16 vCPUs (AMD EPYC).", "optB88-vdW single point, with a search for lower electronic states, 4 runs (105 to 120 atoms): 71 to 87 s each on 16 vCPUs (AMD EPYC).", "HSE06-D3(BJ) single point, with a search for lower electronic states, 2 runs (105 to 117 atoms): 19 to 22 s each on one H200.", "ωB97M-V single point, with a search for lower electronic states, 4 runs (105 to 120 atoms): 59 to 73 s each on one H200.", "rev-vdW-DF2 single points on 3 structures in the DFT code, with a search for lower electronic states (120 atoms): 170 s on 16 vCPUs (AMD EPYC).", "optB88-vdW single points on 3 structures in the DFT code, with a search for lower electronic states (120 atoms): 498 s on 16 vCPUs (Intel Xeon).", "HSE06-D3(BJ) single points on 3 structures in the DFT code, with a search for lower electronic states (120 atoms): 55 s on one H200.", "ωB97M-V single points on 3 structures in the DFT code, with a search for lower electronic states (120 atoms): 182 s on one H200.", "search for the lowest product with the learned potential PET-MAD and D3(BJ) (120 atoms): 623 s on 16 vCPUs (AMD EPYC).", "r²SCAN+rVV10 search near a path's top in the DFT code, with the learned potential PET-MAD choosing the steps (120 atoms): 549 s on 16 vCPUs (AMD EPYC).", "HSE06-D3(BJ) single point, with a search for lower electronic states, 2 runs (120 atoms): 20 s each on one H100.", "r²SCAN+rVV10 force constants by finite differences in the DFT code, 5 runs (105 to 120 atoms): 468 to 979 s each on 16 vCPUs (AMD EPYC, Intel Xeon).", "r²SCAN+rVV10 force constants by finite differences in the DFT code, 2 runs (3 to 15 atoms): 61 to 478 s each on 8 vCPUs (AMD EPYC)."]}